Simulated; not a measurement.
{"formula": "La6Sb2TeSe3", "space_group": "C2/m", "property": "band gap", "method": {"name": "HSE06, without phonons or spin–orbit coupling, but for the values that name the coupling", "program": "dft", "known_error": "In our tests HSE06 closed several narrow gaps, of up to 0.3 eV, and an optical one of 0.75 eV. A zero can also be false where the real crystal has a lower symmetry."}, "notes": ["The calculation keeps the crystal's symmetry, so it could miss a gap that needs orbitals or charges to order, or atoms to pair."], "structure": {"cell": {"a": 19.382, "b": 4.454, "c": 8.904, "beta": 103.14}, "sites": [["La", "4i", 0.1644, 0, 0.5902], ["La", "4i", 0.1718, 0, 0.0778], ["La", "4i", 0.497, 0, 0.2639], ["Sb", "4i", 0.3342, 0, 0.6681], ["Te", "2a", 0, 0, 0], ["Se", "2c", 0, 0, 0.5], ["Se", "4i", 0.334, 0, 0.1661]], "relaxed_in": "r²SCAN+rVV10", "starting_structure": "a calculated one from the Alexandria database"}, "values": {"band_gap_eV": 0.0, "band_gap_with_spin_orbit_eV": 0.0}, "ground_state": {"method": "r²SCAN+rVV10", "program": "dft", "energy_above_hull_meV_per_atom": 17, "band_gap_eV": 0.0, "band_gap_with_spin_orbit_eV": 0.0, "magnetic_order": "none"}, "notes_on_the_results": {"notes": ["When HSE06 is made self-consistent with spin–orbit coupling, there is still no gap."]}, "run_times": {"this_property": ["HSE06 single point with band energies (12 atoms, 36 k-points, bands at 12 k-points): 42 s on 16 vCPUs (AMD EPYC).", "r²SCAN+SOC single point with band energies (12 atoms, 80 k-points, with a search for the band edges over many further k-points): 60 s on 16 vCPUs (AMD EPYC).", "HSE06+SOC single point with band energies (12 atoms, 36 k-points, bands at 5 k-points): 8.3 min on 32 vCPUs (Intel Xeon).", "r²SCAN single point (12 atoms, 24 k-points): 10 s on 4 vCPUs (Intel Xeon).", "r²SCAN single point (12 atoms, 270 k-points): 16 s on 16 vCPUs (AMD EPYC).", "r²SCAN single point with band energies (12 atoms, 144 k-points, bands at 204 k-points): 25 s on 16 vCPUs (AMD EPYC).", "Together these used 5.1 vCPU-hours."]}}